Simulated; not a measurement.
{"reaction": "SbMe2(iPr) → SbMe2 + iPr", "what": "Loss of iPr from isopropyldimethylantimony as a radical, in the gas", "ligands": {"Me": "methyl", "iPr": "isopropyl"}, "about": "Each species is calculated as one uncharged molecule in vacuum, in its lowest form found, whatever its form in a real solid, liquid or vapour. Molecules are chosen to fill series, and some have never been made.", "series": ["Loss of iPr from MMe2(iPr) as a radical, in the gas", "Loss of X from SbMe2X as a radical, in the gas", "Loss of iPr from Sb(iPr)Z2 as a radical, in the gas"], "method": {"program": "The DFT code, in Gaussian basis sets, with all electrons and scalar relativity (X2C).", "structures": "Shapes, conformers and spins were searched with the learned potential OrbMol-v2. The lowest few of each spin were then relaxed in PBE0-D3(BJ), which also gave the harmonic vibrations. That used x2c-TZVPPall on C and H, and the energies' basis on other atoms.", "energies": "Single points on those structures, each with a search for lower electronic states, in x2c-TZVPPall (quadruple zeta from K on) with added diffuse functions, and with no counterpoise correction. Open shells are unrestricted, and so is a singlet where that lowers it. Each species has the spin that is lowest in ωB97M-V, which is the main method. ωB97M(2) is a double hybrid.", "CCSD(T)": "On restricted Hartree–Fock orbitals, in x2c-TZVPPall, plus MP2's change on going to x2c-QZVPPall with added diffuse functions. Hf to Hg instead have cc-pwCVTZ-PP and cc-pwCVQZ-PP, with core potentials. The valence is correlated, with any shells just under it, and the rest is frozen. It isn't extrapolated to a complete basis.", "thermal_terms": "An ideal gas at 1 bar, of rigid rotors with PBE0-D3(BJ)'s unscaled harmonic vibrations. The entropy of modes under about 100 cm⁻¹ is damped by Grimme's formula. Only one conformer counts, so entropies and free energies of floppy molecules are rough. All the methods share these terms, and the spin–orbit shift.", "charges_and_bond_orders": "Intrinsic charges and spin populations come from the DFT code's own form of intrinsic atomic orbitals, and bond orders are Wiberg–Mayer indices in similar orbitals.", "spin_orbit_coupling": "Its shift is that of self-consistent two-component PBE0, in a triple-zeta basis with spin–orbit core potentials on heavy atoms. A light degenerate radical has its first-order lowering instead, and a free F, Cl or Br atom has its hydride's shift plus that lowering (an atom's from the DFT code's built-in PBE atom)."}, "check_against_measurements": "On 36 measured main-group bond enthalpies (nearly all to H, halogens or alkyls, and none of them to Ga or In), ωB97M-V is off by a mean of 10 kJ/mol (3.1%), and passes the marks that were set beforehand. Its changes between like molecules are 18% off, and 40 of the 40 clear ones have the right sign. The other methods' mean errors are PBE0-D3(BJ) 4.7% on 39, r²SCAN-D4 5.4% on 39, ωB97M(2) 3.3%, CCSD(T) 3.3% on 38. Cases that the two ωB97M functionals were probably fitted to don't count for those.", "check_of_the_search": "Of 139 random reactions that were searched again, with 2.5 times the effort and other random starts, 0 of 263 species and 2 of 32 saddles came out over 4 kJ/mol lower. The largest fall in a barrier was 41 kJ/mol (13%). The reaction enthalpies moved by a mean of 0.1 kJ/mol (0.04%). That leaves out 1 whose repeat hadn't ended.", "products_less_reactants": {"enthalpy_at_298_K_kJ_per_mol": {"ωB97M-V": 221.1, "PBE0-D3(BJ)": 213.0, "r²SCAN-D4": 196.8, "ωB97M(2)": 232.2, "CCSD(T)": 229.5}, "agreement": "The 5 values agree on its sign. They span 35 kJ/mol, or 16% of ωB97M-V's.", "its_parts_kJ_per_mol": {"ωB97M-V electronic energy": 234.5, "spin–orbit shift": -0.8, "PBE0-D3(BJ) zero-point energy": -15.8, "heating to 298 K": 3.2}, "PBE0-D3(BJ)_entropy_at_298_K_J_per_mol_K": 191, "ωB97M-V_Gibbs_energy_at_1_bar_kJ_per_mol": {"298 K": 164, "500 K": 125, "700 K": 87}, "D3(BJ)_dispersion's_part_of_PBE0's_value_kJ_per_mol": 16.4}, "the_broken_bond_in_PBE0-D3(BJ)": {"ligand": "iPr", "distances_Å": {"Sb–C": 2.18}, "bond_order": 0.9, "relaxed_force_constant_N_per_m": 191, "ligand's_intrinsic_charge_e": -0.21, "ligand's_Bader_charge_e": -0.33, "electronic_energy_to_part_the_unrelaxed_fragments_kJ_per_mol": 257, "their_relaxation_afterwards_kJ_per_mol": {"the rest": 0, "the ligand": -30}}, "ceilings_on_the_rate": {"method": "A rough ceiling, as no path was searched: the equilibrium constant, times the rate at which the two products would rejoin if every collision of hard spheres 5 Å across did so, and at most kT/h. A barrier to rejoining, a change of spin or the need to line up makes the real rate lower, perhaps by powers of ten. It's the forward rate alone, in the high-pressure limit, so a small molecule at a reactor's pressure can be far slower, and a surface far faster. The rates aren't checked against measurements, and an error of 10 kJ/mol changes one 8-fold at 300 °C. The methods share their entropies, whose error can be tenfold too, and isn't in the spread.", "200 °C": {"log10_of_the_rate_per_s": {"ωB97M-V": -4.6, "PBE0-D3(BJ)": -3.7, "r²SCAN-D4": -1.9, "ωB97M(2)": -5.8, "CCSD(T)": -5.5}, "spread_across_methods_in_powers_of_ten": 3.9, "in_ωB97M-V": {"set_by": "the products' parting", "ΔH_kJ_per_mol": 220, "log10_of_the_prefactor_of_exp(−ΔH/RT)_per_s": 19.7}}, "300 °C": {"log10_of_the_rate_per_s": {"ωB97M-V": -0.3, "PBE0-D3(BJ)": 0.4, "r²SCAN-D4": 1.9, "ωB97M(2)": -1.3, "CCSD(T)": -1.1}, "spread_across_methods_in_powers_of_ten": 3.2, "in_ωB97M-V": {"set_by": "the products' parting", "ΔH_kJ_per_mol": 219, "log10_of_the_prefactor_of_exp(−ΔH/RT)_per_s": 19.6}}, "400 °C": {"log10_of_the_rate_per_s": {"ωB97M-V": 2.6, "PBE0-D3(BJ)": 3.2, "r²SCAN-D4": 4.5, "ωB97M(2)": 1.8, "CCSD(T)": 2.0}, "spread_across_methods_in_powers_of_ten": 2.7, "in_ωB97M-V": {"set_by": "the products' parting", "ΔH_kJ_per_mol": 218, "log10_of_the_prefactor_of_exp(−ΔH/RT)_per_s": 19.5}}}, "species": [{"species": "SbMe2(iPr)", "name": "isopropyldimethylantimony", "formula": "C5H13Sb", "spin": "singlet", "starts_relaxed": {"by the learned potential": 24, "by DFT, until clearly higher": 2}, "in_PBE0-D3(BJ)": {"bonds_to_the_centre": [{"ligand": "Me", "count": 2, "distances_Å": {"Sb–C": 2.158}, "bond_order": 0.95, "relaxed_force_constant_N_per_m": 207, "ligand's_intrinsic_charge_e": -0.25}, {"ligand": "iPr", "count": 1, "distances_Å": {"Sb–C": 2.18}, "bond_order": 0.9, "relaxed_force_constant_N_per_m": 191, "ligand's_intrinsic_charge_e": -0.21}], "angles_degrees": {"C–Sb–C": [94, 95]}, "centre's_charge_e": {"intrinsic": 0.7, "Bader": 1.05}, "dipole_moment_D": 0.84, "highest_filled_level_eV": -6.28, "orbital_gap_eV": 6.08, "zero_point_energy_kJ_per_mol": 434.5, "entropy_at_298_K_J_per_mol_K": 417, "strongest_harmonic_infrared_bands_[cm⁻¹,km/mol]": [[525, 36], [3022, 97], [3056, 28], [3086, 48], [3112, 50]], "atoms_Å": "Sb 0.000 0.000 0.000; C -1.470 1.505 0.481; H -1.183 2.014 1.401; H -1.535 2.233 -0.329; H -2.444 1.041 0.631; C 1.554 1.428 -0.448; H 1.185 2.170 -1.157; H 1.857 1.928 0.472; H 2.420 0.921 -0.869; C -1.997 -0.895 -2.144; C -0.639 -0.220 -2.072; C 0.408 -0.966 -2.880; H -2.333 -0.985 -3.183; H -1.960 -1.905 -1.728; H -2.763 -0.339 -1.600; H -0.721 0.808 -2.441; H 0.100 -1.058 -3.927; H 0.555 -1.981 -2.497; H 1.376 -0.463 -2.866"}}, {"species": "SbMe2", "name": "dimethylantimony", "formula": "C2H6Sb", "spin": "doublet", "⟨S²⟩_in_ωB97M-V": 0.754, "starts_relaxed": {"by the learned potential": 16, "by DFT, until clearly higher": 1}, "in_PBE0-D3(BJ)": {"bonds_to_the_centre": [{"ligand": "Me", "count": 2, "distances_Å": {"Sb–C": 2.16}, "bond_order": 0.97, "relaxed_force_constant_N_per_m": 205, "ligand's_intrinsic_charge_e": -0.23}], "angles_degrees": {"C–Sb–C": [93]}, "centre's_charge_e": {"intrinsic": 0.46, "Bader": 0.7}, "centre's_intrinsic_spin_population": 1.01, "dipole_moment_D": 0.82, "highest_filled_level_eV": -5.53, "orbital_gap_eV": 3.17, "zero_point_energy_kJ_per_mol": 187.7, "entropy_at_298_K_J_per_mol_K": 322, "strongest_harmonic_infrared_bands_[cm⁻¹,km/mol]": [[522, 40], [838, 24], [1455, 16], [3054, 23], [3163, 12]], "atoms_Å": "Sb 0.000 0.000 0.000; C 1.793 -0.312 -1.163; H 2.605 0.291 -0.754; H 2.077 -1.364 -1.120; H 1.621 -0.027 -2.200; C 0.912 -0.697 1.830; H 0.193 -0.646 2.646; H 1.244 -1.728 1.705; H 1.774 -0.073 2.070"}}, {"species": "iPr", "name": "isopropyl radical", "formula": "C3H7", "smiles": "C[CH]C", "spin": "doublet", "⟨S²⟩_in_ωB97M-V": 0.754}], "run_times": ["search over shapes, conformers and spins, with the learned potential OrbMol-v2, 3 runs (9 to 19 atoms): 12 to 94 s each on 4 vCPUs (AMD EPYC, Intel Xeon).", "PBE0-D3(BJ) relaxations and vibrations, in the DFT code (19 atoms): 195 s on 8 vCPUs (AMD EPYC).", "single points in four functionals, with PBE0's charges and bond orders, in the DFT code (19 atoms): 99 s on 8 vCPUs (AMD EPYC).", "PBE0-D3(BJ) relaxations and vibrations, in the DFT code, 2 runs (9 to 10 atoms): 15 to 82 s each on 4 vCPUs (AMD EPYC).", "single points in four functionals, with PBE0's charges and bond orders, in the DFT code, 2 runs (9 to 10 atoms): 28 to 71 s each on 4 vCPUs (AMD EPYC).", "PBE0 single points without and with spin–orbit coupling, in the DFT code (19 atoms): 13 s on 8 vCPUs (AMD EPYC).", "CCSD(T) in a triple-zeta basis, and MP2 in a quadruple-zeta one, in the DFT code (19 atoms): 243 s on 16 vCPUs (AMD EPYC).", "PBE0 single points without and with spin–orbit coupling, in the DFT code, 2 runs (9 to 10 atoms): 13 to 20 s each on 4 vCPUs (AMD EPYC).", "CCSD(T) in a triple-zeta basis, and MP2 in a quadruple-zeta one, in the DFT code, 2 runs (9 to 10 atoms): 24 to 71 s each on 8 vCPUs (AMD EPYC, Intel Xeon).", "PBE0-D3(BJ) single points of the two unrelaxed fragments, in the DFT code (9 atoms): 9 s on 4 vCPUs (AMD EPYC)."]}